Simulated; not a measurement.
{"subject": "Diffusion of Pd along the Σ5 (310)[001] symmetric tilt boundary of Ir (fcc)", "series": ["Solutes and the host's own atoms diffusing along the Σ5 (310)[001] symmetric tilt boundary of Ir (fcc), in which the moving element changes", "Diffusion of Pd along grain boundaries of Ir (fcc), in which the boundary changes", "Diffusion of Pd along the Σ5 (310)[001] symmetric tilt boundary of metals, in which the host changes"], "method": "Plane-wave PAW r²SCAN, at a cutoff of 570 eV, with no spin–orbit coupling, zero-point energy, tunnelling or entropy. The periodic cell has 176 sites and one defect, 9.8 Å from its images. Its size is fixed, as are the atoms at its second boundary, 13.8 Å away. The perfect crystal's cell has 108 sites, and meshes that are about as dense. A learned potential proposed the defect's forms and the hops between them, some of several atoms at once, within about 4.5 Å of the boundary. An optimiser of ours then relaxed on r²SCAN's forces the forms that might be lowest, and the forms and saddles of the lowest routes, aiming at 0.03 eV/Å, on 4 k-points and with a Gaussian smearing of 0.25 eV. Those runs had no spin. It passed by those of the host's hops that the potential, corrected by the case's DFT results, put about 0.3 eV or more under their route's top. Hops in which atoms pass from site to site in a ring round the cell were left out. Each relaxed hop was traced from end to end, in steps that move no atom by more than about 1 Å, so a short one may have no points but its ends and its top. No frequencies were calculated. Each energy is a single point on 23 k-points, with a search for lower electronic states, extrapolated from a smearing of 0.15 eV. There the program solves a few k-points and interpolates to the rest, and the search's trials take a coarser mesh. The other methods are such single points on r²SCAN's deciding structures, on 23 k-points, scaled to their own volume of Ir: PBEsol (360 eV, lengths × 0.9959) and RPBE (360 eV, lengths × 1.011). Lengths, charges and moments are r²SCAN's. A route is a chain of hops that carries Pd on without end, at least partly along the named direction, and its migration barrier is its highest point over that defect's lowest form. A guest and its vacancy or extra atom travel together, within about half the cell's width, so routes on which they part are left out. Each activation energy counts from the lowest state in its own cell, so where the boundary binds the mover it can have a higher one than the crystal and still carry more. An activation energy adds the cost of forming that defect from the lowest state of Pd in the same cell, with the host's atoms taken from or given to the perfect crystal.", "known_errors": "In random cases without a gap, a second search, twice as hard and on another potential, changed the easiest direction's value by 0.03 eV on average (2% of the mean value), and by over 0.1 eV in 4 of 32, and the other direction's by 0.02 eV on average (1% of the mean value), and by over 0.1 eV in 3 of 32. In tests, mostly of metals' grain boundaries, a new search in a cell of about twice the area changed the easiest direction's value by 0.15 eV on average (8% of the mean value), and by over 0.1 eV in 7 of 12, and the other direction's by 0.13 eV on average (6% of the mean value), and by over 0.1 eV in 3 of 11. One ordered boundary or interface at 0 K isn't a real one, which is more disordered and has many routes.", "lab_check": "This sort missed its lab check, of activation energies in metals. Differences between guests in one metal were off by 0.41 eV, or 148% of their measured size. Differences between metals' self-diffusion were off by 0.50 eV, or 54% of their measured size. Most guests' measurements are of the triple product, which includes segregation, and were compared with the route's top over the guest in the perfect crystal. The median of three of our higher-energy boundaries stood for a polycrystal. Each was taken in its easiest direction, though a real polycrystal needs the harder ones too.", "clean_boundary": {"method": "r²SCAN", "crystal": "fcc", "sigma": 5, "disorientation_deg": 36.87, "energy_J_m2": 1.66, "excess_volume_A": 0.41, "work_of_separation_J_m2": 5.01, "roomiest_hole_radius_A": 2.13, "roomiest_hole_radius_in_the_bulk_A": 1.92, "repeat_in_coincidence_cells": 1, "found_by": "A search of 1,660 trials on interatomic potentials, ranked by the learned PET-MAD, varied the grains' slide, the boundary's number of atoms and its repeat, at the crystal's composition. r²SCAN relaxed the lowest candidates, and this is the lowest of those that ended soundly, or the simplest that ties with it."}, "doubts": ["Some of these results are doubtful; see the notes after them."], "in_the_perfect_crystal": [{"defect": "Pd on a site", "searched": {"PET-MAD": {"starts": 5, "forms": 1}, "r²SCAN": {"forms": 1}}, "forms": [{"form": "A", "Pd": {"neighbours_A": {"Ir": [2.74, 2.74, 2.74, 2.74, 2.74, 2.74, 2.74, 2.74, 2.74, 2.74, 2.74, 2.74]}, "next_atom_beyond_those_A": 3.83, "Voronoi_volume_A3": 14.5, "from_the_nearest_Ir_site_A": 0.0, "Bader_charge_e": 0.05}, "over_the_lowest_form_eV": {"r²SCAN": 0.0}}], "lowest_form_over_the_lowest_state_of_Pd_here_eV": {"r²SCAN": 0.0, "PBEsol": 0.0, "RPBE": 0.0}}, {"defect": "Pd in place of Ir, with one Ir vacancy", "searched": {"PET-MAD": {"starts": 20, "forms": 4, "paths": 10}, "r²SCAN": {"forms": 3, "paths": 2, "further_tops_looked_at": 1}}, "forms": [{"form": "A", "Pd": {"neighbours_A": {"Ir": [2.69, 2.69, 2.69, 2.69, 2.72, 2.72, 2.77, 2.77, 2.77, 2.77, 2.83]}, "next_atom_beyond_those_A": 3.74, "Voronoi_volume_A3": 15.8, "from_the_nearest_Ir_site_A": 0.1, "Bader_charge_e": 0.05}, "emptiest_Ir_site_before_it_was_emptied": {"neighbours_A": {"Ir": [2.72, 2.72, 2.72, 2.72, 2.72, 2.72, 2.72, 2.72, 2.72, 2.72, 2.72, 2.72]}, "next_atom_beyond_those_A": 3.84, "Voronoi_volume_A3": 14.2}, "nearest_atom_to_that_site_now_A": 2.62, "Pd_to_that_A": 2.62, "over_the_lowest_form_eV": {"r²SCAN": 0.0}}, {"form": "B", "Pd": {"neighbours_A": {"Ir": [2.74, 2.74, 2.74, 2.74, 2.74, 2.74, 2.74, 2.74, 2.75, 2.75, 2.75, 2.75]}, "next_atom_beyond_those_A": 3.83, "Voronoi_volume_A3": 14.6, "from_the_nearest_Ir_site_A": 0.01, "Bader_charge_e": 0.04}, "emptiest_Ir_site_before_it_was_emptied": {"neighbours_A": {"Ir": [2.72, 2.72, 2.72, 2.72, 2.72, 2.72, 2.72, 2.72, 2.72, 2.72, 2.72, 2.72]}, "next_atom_beyond_those_A": 3.84, "Voronoi_volume_A3": 14.2}, "nearest_atom_to_that_site_now_A": 2.65, "Pd_to_that_A": 4.7, "over_the_lowest_form_eV": {"r²SCAN": 0.05}}, {"form": "C", "Pd": {"neighbours_A": {"Ir": [2.74, 2.74, 2.74, 2.74, 2.74, 2.74, 2.74, 2.74, 2.74, 2.74, 2.75, 2.8]}, "next_atom_beyond_those_A": 3.83, "Voronoi_volume_A3": 14.6, "from_the_nearest_Ir_site_A": 0.0, "Bader_charge_e": 0.06}, "emptiest_Ir_site_before_it_was_emptied": {"neighbours_A": {"Ir": [2.72, 2.72, 2.72, 2.72, 2.72, 2.72, 2.72, 2.72, 2.72, 2.72, 2.72, 2.72]}, "next_atom_beyond_those_A": 3.84, "Voronoi_volume_A3": 14.2}, "nearest_atom_to_that_site_now_A": 2.64, "Pd_to_that_A": 5.44, "over_the_lowest_form_eV": {"r²SCAN": 0.09}}], "lowest_form_over_the_lowest_state_of_Pd_here_eV": {"r²SCAN": 1.56, "PBEsol": 1.8, "RPBE": 1.47}, "main_hops": [{"hop": 1, "between_forms": ["A", "A"], "atoms_that_move_A": [["Pd", 2.53]], "Pd_at_the_top": {"neighbours_A": {"Ir": [2.5, 2.5, 2.5, 2.5, 2.96, 2.96, 2.96, 2.96]}, "next_atom_beyond_those_A": 3.57, "Voronoi_volume_A3": 18.0, "Bader_charge_e": 0.09}, "top_over_its_two_ends_eV": {"r²SCAN": [1.69, 1.69]}, "top_over_the_lowest_form_eV": {"r²SCAN": 1.69}}, {"hop": 2, "between_forms": ["A", "B"], "atoms_that_move_A": [["Ir", 2.62]], "Ir_at_the_top": {"neighbours_A": {"Ir": [2.48, 2.49, 2.49, 2.5, 2.87, 2.92, 2.92, 2.93]}, "next_atom_beyond_those_A": 3.53, "Voronoi_volume_A3": 17.7, "Bader_charge_e": 0.09}, "top_over_its_two_ends_eV": {"r²SCAN": [2.6, 2.55]}, "top_over_the_lowest_form_eV": {"r²SCAN": 2.6}}], "lowest_route_in_any_direction": {"hops_in_a_repeat": 7, "repeat_A": 2.72, "highest_hop": 2, "migration_barrier_eV": {"r²SCAN": 2.6, "PBEsol": 2.74, "RPBE": 2.44}}}, {"defect": "Pd as an interstitial, or on a site beside an interstitial Ir atom", "not_calculated": "The learned potential put this defect's forms, and any routes that it found, over 1 eV above another's."}], "at_the_boundary": [{"defect": "Pd on a site", "searched": {"PET-MAD": {"starts": 23, "forms": 7}, "r²SCAN": {"forms": 1}}, "forms": [{"form": "A", "Pd": {"height_A": 0.94, "neighbours_A": {"Ir": [2.75, 2.75, 2.78, 2.79, 2.79, 2.79, 2.82, 2.82, 2.86, 2.88]}, "next_atom_beyond_those_A": 3.29, "Voronoi_volume_A3": 17.2, "from_the_nearest_Ir_site_A": 0.15, "Bader_charge_e": 0.09}, "over_the_lowest_form_eV": {"r²SCAN": 0.0}}], "lowest_form_over_the_lowest_state_of_Pd_here_eV": {"r²SCAN": 0.0, "PBEsol": 0.0, "RPBE": 0.0}}, {"defect": "Pd in place of Ir, with one Ir vacancy", "searched": {"PET-MAD": {"starts": 169, "forms": 198, "paths": 894}, "r²SCAN": {"forms": 17, "paths": 10, "further_tops_looked_at": 14}}, "forms": [{"form": "A", "Pd": {"height_A": 0.94, "neighbours_A": {"Ir": [2.74, 2.75, 2.79, 2.79, 2.81, 2.82, 2.83, 2.84, 2.85, 2.9]}, "next_atom_beyond_those_A": 3.28, "Voronoi_volume_A3": 17.4, "from_the_nearest_Ir_site_A": 0.15, "Bader_charge_e": 0.09}, "emptiest_Ir_site_before_it_was_emptied": {"height_A": 4.19, "neighbours_A": {"Ir": [2.68, 2.7, 2.7, 2.7, 2.7, 2.7, 2.71, 2.72, 2.72, 2.73, 2.75, 2.75]}, "next_atom_beyond_those_A": 3.76, "Voronoi_volume_A3": 14.1}, "nearest_atom_to_that_site_now_A": 2.58, "Pd_to_that_A": 4.85, "over_the_lowest_form_eV": {"r²SCAN": 0.0}}, {"form": "B", "Pd": {"height_A": 0.95, "neighbours_A": {"Ir": [2.75, 2.75, 2.77, 2.77, 2.78, 2.79, 2.82, 2.85, 2.88, 2.88]}, "next_atom_beyond_those_A": 3.29, "Voronoi_volume_A3": 17.3, "from_the_nearest_Ir_site_A": 0.14, "Bader_charge_e": 0.08}, "emptiest_Ir_site_before_it_was_emptied": {"height_A": 4.19, "neighbours_A": {"Ir": [2.68, 2.7, 2.7, 2.7, 2.7, 2.7, 2.71, 2.72, 2.72, 2.73, 2.75, 2.75]}, "next_atom_beyond_those_A": 3.76, "Voronoi_volume_A3": 14.1}, "nearest_atom_to_that_site_now_A": 2.58, "Pd_to_that_A": 4.84, "over_the_lowest_form_eV": {"r²SCAN": 0.02}}, {"form": "C", "Pd": {"height_A": 0.97, "neighbours_A": {"Ir": [2.68, 2.76, 2.77, 2.77, 2.78, 2.8, 2.85, 2.86, 2.89]}, "next_atom_beyond_those_A": 3.26, "Voronoi_volume_A3": 18.1, "from_the_nearest_Ir_site_A": 0.15, "Bader_charge_e": 0.08}, "emptiest_Ir_site_before_it_was_emptied": {"height_A": 1.81, "neighbours_A": {"Ir": [2.5, 2.64, 2.65, 2.65, 2.67, 2.68, 2.71, 2.71, 2.74, 2.74]}, "next_atom_beyond_those_A": 3.69, "Voronoi_volume_A3": 14.9}, "nearest_atom_to_that_site_now_A": 2.32, "Pd_to_that_A": 2.69, "over_the_lowest_form_eV": {"r²SCAN": 0.29}}, {"form": "D", "Pd": {"height_A": 0.73, "neighbours_A": {"Ir": [2.7, 2.73, 2.75, 2.85, 2.86, 2.88, 2.99, 3.01, 3.03, 3.03, 3.32]}, "next_atom_beyond_those_A": 3.48, "Voronoi_volume_A3": 18.9, "from_the_nearest_Ir_site_A": 0.38, "Bader_charge_e": 0.1}, "emptiest_Ir_site_before_it_was_emptied": {"height_A": 0.59, "neighbours_A": {"Ir": [2.5, 2.63, 2.63, 2.64, 2.66, 2.77, 2.77, 2.78, 2.78]}, "next_atom_beyond_those_A": 3.26, "Voronoi_volume_A3": 15.4}, "nearest_atom_to_that_site_now_A": 2.41, "Pd_to_that_A": 2.47, "over_the_lowest_form_eV": {"r²SCAN": 0.61}}, {"form": "E", "Pd": {"height_A": 0.54, "neighbours_A": {"Ir": [2.5, 2.66, 2.68, 2.68, 2.74, 2.77, 2.81, 2.82, 3.23, 3.24]}, "next_atom_beyond_those_A": 3.78, "Voronoi_volume_A3": 18.1, "from_the_nearest_Ir_site_A": 0.06, "Bader_charge_e": 0.0}, "emptiest_Ir_site_before_it_was_emptied": {"height_A": 1.09, "neighbours_A": {"Ir": [2.72, 2.72, 2.72, 2.74, 2.74, 2.74, 2.77, 2.77, 2.78, 2.78]}, "next_atom_beyond_those_A": 3.46, "Voronoi_volume_A3": 16.6}, "nearest_atom_to_that_site_now_A": 2.67, "Pd_to_that_A": 2.74, "over_the_lowest_form_eV": {"r²SCAN": 0.7}}, {"form": "F", "Pd": {"height_A": 1.78, "neighbours_A": {"Ir": [2.49, 2.64, 2.68, 2.69, 2.71, 2.71, 2.72, 2.75, 2.79]}, "next_atom_beyond_those_A": 3.6, "Voronoi_volume_A3": 16.9, "from_the_nearest_Ir_site_A": 0.05, "Bader_charge_e": 0.03}, "emptiest_Ir_site_before_it_was_emptied": {"height_A": 1.09, "neighbours_A": {"Ir": [2.72, 2.72, 2.72, 2.74, 2.74, 2.74, 2.77, 2.77, 2.78, 2.78]}, "next_atom_beyond_those_A": 3.46, "Voronoi_volume_A3": 16.6}, "nearest_atom_to_that_site_now_A": 2.68, "Pd_to_that_A": 2.69, "over_the_lowest_form_eV": {"r²SCAN": 0.79}}, {"form": "G", "Pd": {"height_A": 1.8, "neighbours_A": {"Ir": [2.49, 2.64, 2.66, 2.67, 2.69, 2.7, 2.71, 2.78, 2.79]}, "next_atom_beyond_those_A": 3.24, "Voronoi_volume_A3": 16.0, "from_the_nearest_Ir_site_A": 0.06, "Bader_charge_e": 0.03}, "emptiest_Ir_site_before_it_was_emptied": {"height_A": 0.59, "neighbours_A": {"Ir": [2.5, 2.63, 2.63, 2.64, 2.66, 2.77, 2.77, 2.78, 2.78]}, "next_atom_beyond_those_A": 3.26, "Voronoi_volume_A3": 15.4}, "nearest_atom_to_that_site_now_A": 1.98, "Pd_to_that_A": 3.91, "host_atoms_well_off_their_sites": 1, "over_the_lowest_form_eV": {"r²SCAN": 1.38}}, {"form": "H", "Pd": {"height_A": 0.56, "neighbours_A": {"Ir": [2.5, 2.67, 2.67, 2.68, 2.73, 2.78, 2.78, 2.81, 2.82, 3.15, 3.29]}, "next_atom_beyond_those_A": 3.75, "Voronoi_volume_A3": 15.8, "from_the_nearest_Ir_site_A": 0.06, "Bader_charge_e": -0.03}, "emptiest_Ir_site_before_it_was_emptied": {"height_A": 0.59, "neighbours_A": {"Ir": [2.5, 2.63, 2.63, 2.64, 2.66, 2.77, 2.77, 2.78, 2.78]}, "next_atom_beyond_those_A": 3.26, "Voronoi_volume_A3": 15.4}, "nearest_atom_to_that_site_now_A": 1.94, "Pd_to_that_A": 3.86, "host_atoms_well_off_their_sites": 1, "over_the_lowest_form_eV": {"r²SCAN": 1.74}}], "lowest_form_over_the_lowest_state_of_Pd_here_eV": {"r²SCAN": 1.25, "PBEsol": 1.53, "RPBE": 1.22}, "main_hops": [{"hop": 1, "between_forms": ["E", "D"], "atoms_that_move_A": [["Pd", 2.43]], "Pd_at_the_top": {"height_A": 0.15, "neighbours_A": {"Ir": [2.48, 2.57, 2.62, 2.76, 2.84, 2.97]}, "next_atom_beyond_those_A": 3.2, "Voronoi_volume_A3": 20.1, "Bader_charge_e": 0.07}, "top_over_its_two_ends_eV": {"r²SCAN": [0.49, 0.58]}, "top_over_the_lowest_form_eV": {"r²SCAN": 1.19}}, {"hop": 2, "between_forms": ["C", "F"], "atoms_that_move_A": [["Pd", 2.64]], "Pd_at_the_top": {"height_A": 1.39, "neighbours_A": {"Ir": [2.4, 2.52, 2.59, 2.77, 2.79, 2.93, 2.93]}, "next_atom_beyond_those_A": 3.25, "Voronoi_volume_A3": 18.8, "Bader_charge_e": 0.06}, "top_over_its_two_ends_eV": {"r²SCAN": [1.35, 0.85]}, "top_over_the_lowest_form_eV": {"r²SCAN": 1.64}}, {"hop": 3, "between_forms": ["G", "F"], "atoms_that_move_A": [["Ir", 1.97]], "Ir_at_the_top": {"height_A": 0.55, "neighbours_A": {"Ir": [2.48, 2.55, 2.57, 2.67, 2.71, 2.87, 3.07]}, "next_atom_beyond_those_A": 3.26, "Voronoi_volume_A3": 19.1, "Bader_charge_e": 0.01}, "top_over_its_two_ends_eV": {"r²SCAN": [0.52, 1.11]}, "top_over_the_lowest_form_eV": {"r²SCAN": 1.9}}, {"hop": 4, "between_forms": ["one that isn't listed", "H"], "atoms_that_move_A": [["Ir", 1.08], ["Ir", 0.94]], "Ir_at_the_top": {"height_A": 0.68, "neighbours_A": {"Ir": [2.64, 2.7, 2.79, 2.8, 2.89, 2.92, 3.0, 3.05, 3.09, 3.14, 3.22], "Pd": [2.74]}, "next_atom_beyond_those_A": 3.4, "Voronoi_volume_A3": 17.8, "Bader_charge_e": -0.0}, "top_over_the_lowest_form_eV": {"r²SCAN": 1.98}}, {"hop": 5, "between_forms": ["H", "E"], "atoms_that_move_A": [["Ir", 1.96]], "Ir_at_the_top": {"height_A": 0.12, "neighbours_A": {"Ir": [2.43, 2.53, 2.58, 2.67, 2.88, 2.91], "Pd": [3.09]}, "next_atom_beyond_those_A": 3.28, "Voronoi_volume_A3": 19.4, "Bader_charge_e": 0.02}, "top_over_its_two_ends_eV": {"r²SCAN": [0.29, 1.33]}, "top_over_the_lowest_form_eV": {"r²SCAN": 2.03}}], "lowest_route_along_[001]": {"hops_in_a_repeat": 10, "repeat_A": {"[001]": 3.85, "[1-30]": 0.0}, "highest_hop": 3, "migration_barrier_eV": {"r²SCAN": 1.9, "PBEsol": 1.81, "RPBE": 1.68}}, "lowest_route_along_[1-30]": {"hops_in_a_repeat": 16, "repeat_A": {"[001]": 0.0, "[1-30]": 6.08}, "highest_hop": 5, "migration_barrier_eV": {"r²SCAN": 2.03, "PBEsol": 1.93, "RPBE": 1.78}}}, {"defect": "Pd as an interstitial, or on a site beside an interstitial Ir atom", "searched": {"PET-MAD": {"starts": 141, "forms": 91, "paths": 1343}, "r²SCAN": {"forms": 18, "paths": 12, "further_tops_looked_at": 12}}, "forms": [{"form": "A", "Pd": {"height_A": 2.66, "neighbours_A": {"Ir": [2.75, 2.77, 2.77, 2.79, 2.8, 2.87, 2.87, 2.91, 2.94, 2.94, 2.98, 3.33, 3.33]}, "next_atom_beyond_those_A": 3.82, "Voronoi_volume_A3": 17.3, "from_the_nearest_Ir_site_A": 0.3, "Bader_charge_e": 0.11}, "Ir_atom_farthest_off_a_site": {"height_A": 1.18, "neighbours_A": {"Ir": [2.47, 2.55, 2.57, 2.59, 2.66, 2.7, 2.76, 2.81, 3.15], "Pd": [2.87]}, "next_atom_beyond_those_A": 3.47, "Voronoi_volume_A3": 15.2, "from_the_nearest_Ir_site_A": 1.51}, "Pd_to_that_A": 2.87, "host_atoms_well_off_their_sites": 4, "over_the_lowest_form_eV": {"r²SCAN": 0.0}}, {"form": "B", "Pd": {"height_A": 0.94, "neighbours_A": {"Ir": [2.76, 2.76, 2.76, 2.77, 2.8, 2.8, 2.86, 2.86, 2.87, 2.91]}, "next_atom_beyond_those_A": 3.35, "Voronoi_volume_A3": 17.4, "from_the_nearest_Ir_site_A": 0.16, "Bader_charge_e": 0.1}, "Ir_atom_farthest_off_a_site": {"height_A": 0.6, "neighbours_A": {"Ir": [2.37, 2.48, 2.48, 2.53, 2.6, 2.6, 2.61]}, "next_atom_beyond_those_A": 2.9, "Voronoi_volume_A3": 13.9, "from_the_nearest_Ir_site_A": 1.97}, "Pd_to_that_A": 4.16, "host_atoms_well_off_their_sites": 2, "over_the_lowest_form_eV": {"r²SCAN": 0.03}}, {"form": "C", "Pd": {"height_A": 1.0, "neighbours_A": {"Ir": [2.62, 2.7, 2.71, 2.71, 2.77, 2.78, 2.89, 2.89, 2.89, 2.89, 2.94]}, "next_atom_beyond_those_A": 3.4, "Voronoi_volume_A3": 16.4, "from_the_nearest_Ir_site_A": 0.22, "Bader_charge_e": 0.08}, "Ir_atom_farthest_off_a_site": {"height_A": 0.1, "neighbours_A": {"Ir": [2.41, 2.53, 2.53, 2.64, 2.65, 2.66, 2.84, 2.84, 2.88], "Pd": [2.62]}, "next_atom_beyond_those_A": 3.58, "Voronoi_volume_A3": 14.5, "from_the_nearest_Ir_site_A": 1.42}, "Pd_to_that_A": 2.62, "host_atoms_well_off_their_sites": 2, "over_the_lowest_form_eV": {"r²SCAN": 0.12}}, {"form": "D", "Pd": {"height_A": 1.19, "neighbours_A": {"Ir": [2.5, 2.56, 2.58, 2.59, 2.64, 2.67, 2.82, 2.92, 2.99, 3.12]}, "next_atom_beyond_those_A": 3.47, "Voronoi_volume_A3": 15.7, "from_the_nearest_Ir_site_A": 1.55, "Bader_charge_e": 0.01}, "host_atoms_well_off_their_sites": 3, "over_the_lowest_form_eV": {"r²SCAN": 0.16}}, {"form": "E", "Pd": {"height_A": 0.88, "neighbours_A": {"Ir": [2.43, 2.43, 2.51, 2.57, 2.6, 2.6, 2.64, 2.71]}, "next_atom_beyond_those_A": 3.23, "Voronoi_volume_A3": 14.4, "from_the_nearest_Ir_site_A": 1.59, "Bader_charge_e": -0.02}, "host_atoms_well_off_their_sites": 1, "over_the_lowest_form_eV": {"r²SCAN": 0.19}}, {"form": "F", "Pd": {"height_A": 1.71, "neighbours_A": {"Ir": [2.59, 2.64, 2.73, 2.73, 2.75, 2.76, 2.77, 2.77, 2.78, 2.78]}, "next_atom_beyond_those_A": 3.6, "Voronoi_volume_A3": 15.9, "from_the_nearest_Ir_site_A": 0.1, "Bader_charge_e": 0.05}, "Ir_atom_farthest_off_a_site": {"height_A": 1.23, "neighbours_A": {"Ir": [2.48, 2.53, 2.56, 2.57, 2.64, 2.67, 2.79, 2.82, 2.86]}, "next_atom_beyond_those_A": 3.2, "Voronoi_volume_A3": 15.2, "from_the_nearest_Ir_site_A": 1.48}, "Pd_to_that_A": 4.66, "host_atoms_well_off_their_sites": 4, "over_the_lowest_form_eV": {"r²SCAN": 0.48}}, {"form": "G", "Pd": {"height_A": 1.77, "neighbours_A": {"Ir": [2.49, 2.55, 2.58, 2.6, 2.62, 2.67, 2.71, 2.76, 2.83, 3.01]}, "next_atom_beyond_those_A": 3.49, "Voronoi_volume_A3": 14.8, "from_the_nearest_Ir_site_A": 0.33, "Bader_charge_e": 0.03}, "Ir_atom_farthest_off_a_site": {"height_A": 0.27, "neighbours_A": {"Ir": [2.41, 2.53, 2.54, 2.57, 2.57, 2.63, 2.67, 2.86, 2.88, 2.89]}, "next_atom_beyond_those_A": 3.42, "Voronoi_volume_A3": 14.2, "from_the_nearest_Ir_site_A": 1.69}, "Pd_to_that_A": 4.22, "host_atoms_well_off_their_sites": 3, "over_the_lowest_form_eV": {"r²SCAN": 0.71}}, {"form": "H", "Pd": {"height_A": 1.79, "neighbours_A": {"Ir": [2.56, 2.63, 2.65, 2.68, 2.72, 2.72, 2.72, 2.73, 2.78, 2.78]}, "next_atom_beyond_those_A": 3.63, "Voronoi_volume_A3": 15.3, "from_the_nearest_Ir_site_A": 0.06, "Bader_charge_e": 0.04}, "Ir_atom_farthest_off_a_site": {"height_A": 0.71, "neighbours_A": {"Ir": [2.4, 2.45, 2.46, 2.53, 2.61, 2.62, 2.62, 2.9, 2.92, 2.97]}, "next_atom_beyond_those_A": 3.31, "Voronoi_volume_A3": 13.9, "from_the_nearest_Ir_site_A": 1.91}, "Pd_to_that_A": 4.38, "host_atoms_well_off_their_sites": 2, "over_the_lowest_form_eV": {"r²SCAN": 0.72}}], "lowest_form_over_the_lowest_state_of_Pd_here_eV": {"r²SCAN": 1.7, "PBEsol": 1.75, "RPBE": 1.53}, "main_hops": [{"hop": 1, "between_forms": ["D", "G"], "atoms_that_move_A": [["Ir", 1.4], ["Pd", 1.33], ["Ir", 1.29], ["Ir", 0.85]], "Pd_at_the_top": {"height_A": 1.5, "neighbours_A": {"Ir": [2.5, 2.5, 2.5, 2.53, 2.56, 2.7, 2.82, 2.97, 3.1, 3.13]}, "next_atom_beyond_those_A": 3.52, "Voronoi_volume_A3": 15.1, "Bader_charge_e": 0.0}, "top_over_its_two_ends_eV": {"r²SCAN": [0.78, 0.23]}, "top_over_the_lowest_form_eV": {"r²SCAN": 0.93}}, {"hop": 2, "between_forms": ["E", "C"], "atoms_that_move_A": [["Ir", 2.42], ["Pd", 2.26], ["Ir", 1.44], ["Ir", 1.39]], "Pd_at_the_top": {"height_A": 0.04, "neighbours_A": {"Ir": [2.58, 2.58, 2.63, 2.71, 2.76, 2.76, 2.77, 2.77, 2.79, 2.82]}, "next_atom_beyond_those_A": 3.49, "Voronoi_volume_A3": 15.9, "Bader_charge_e": 0.04}, "top_over_its_two_ends_eV": {"r²SCAN": [0.78, 0.85]}, "top_over_the_lowest_form_eV": {"r²SCAN": 0.97}}, {"hop": 3, "between_forms": ["F", "H"], "atoms_that_move_A": [["Ir", 1.32], ["Ir", 1.27], ["Ir", 0.87]], "Ir_at_the_top": {"height_A": 0.53, "neighbours_A": {"Ir": [2.55, 2.61, 2.67, 2.71, 2.76, 2.79, 2.99, 3.04, 3.04, 3.1, 3.16, 3.17, 3.19]}, "next_atom_beyond_those_A": 3.52, "Voronoi_volume_A3": 16.5, "Bader_charge_e": 0.05}, "top_over_its_two_ends_eV": {"r²SCAN": [0.56, 0.32]}, "top_over_the_lowest_form_eV": {"r²SCAN": 1.04}}], "lowest_route_along_[001]": {"hops_in_a_repeat": 8, "repeat_A": {"[001]": 3.85, "[1-30]": 0.0}, "highest_hop": 3, "migration_barrier_eV": {"r²SCAN": 1.04, "PBEsol": 0.96, "RPBE": 0.96}}, "lowest_route_along_[1-30]": {"hops_in_a_repeat": 14, "repeat_A": {"[001]": 0.0, "[1-30]": 6.08}, "highest_hop": 2, "migration_barrier_eV": {"r²SCAN": 0.97, "PBEsol": 0.98, "RPBE": 0.92}}}], "result": {"in the perfect crystal": {"carried_in_r²SCAN_by": "Pd in place of Ir, with one Ir vacancy", "activation_energy_eV": {"r²SCAN": 4.17, "PBEsol": 4.54, "RPBE": 3.91}}, "along [001]": {"carried_in_r²SCAN_by": "Pd as an interstitial, or on a site beside an interstitial Ir atom", "activation_energy_eV": {"r²SCAN": 2.74, "PBEsol": 2.7, "RPBE": 2.49}}, "along [1-30]": {"carried_in_r²SCAN_by": "Pd as an interstitial, or on a site beside an interstitial Ir atom", "activation_energy_eV": {"r²SCAN": 2.67, "PBEsol": 2.72, "RPBE": 2.45}}, "segregation_energy_eV_negative_if_bound": {"r²SCAN": -0.62, "PBEsol": -0.56, "RPBE": -0.59}, "easiest_top_over_the_lowest_state_in_the_perfect_crystal_eV": {"r²SCAN": 2.05, "PBEsol": 2.14, "RPBE": 1.86}, "easiest_direction_less_the_perfect_crystal_eV": {"r²SCAN": -1.5, "PBEsol": -1.84, "RPBE": -1.46}, "agreement": "The methods agree on the sign. In r²SCAN, PBEsol and RPBE the activation energy is lower along the boundary. They span 0.38 eV, or 21% of the largest.", "with_the_segregation_energy_counted": {"about": "That difference plus the segregation energy is the change in the activation energy of the flux of Pd, while it's dilute and in equilibrium with the perfect crystal. A strongly bound one soon fills its sites, and then gains less.", "easiest_direction_less_the_perfect_crystal_eV": {"r²SCAN": -2.12, "PBEsol": -2.41, "RPBE": -2.05}, "agreement": "The methods agree on the sign. In r²SCAN, PBEsol and RPBE that flux has a lower activation energy along the boundary. They span 0.36 eV, or 15% of the largest."}, "log10_rates": {"about": "The common logarithm of (kT/h) exp(−E/kT), per second, with that activation energy as E. The prefactor is assumed, and entropies and correlation are left out, so it may be off by a few powers of ten.", "at_100_C": {"easiest direction": {"r²SCAN": -23.2, "PBEsol": -23.6, "RPBE": -20.2, "spread": 3.4}, "perfect crystal": {"r²SCAN": -43.4, "PBEsol": -48.4, "RPBE": -39.9, "spread": 8.5}}, "at_400_C": {"easiest direction": {"r²SCAN": -6.8, "PBEsol": -7.1, "RPBE": -5.2, "spread": 1.9}, "perfect crystal": {"r²SCAN": -18.1, "PBEsol": -20.8, "RPBE": -16.1, "spread": 4.7}}}}, "structures": {"of": "Pd as an interstitial, or on a site beside an interstitial Ir atom, at the boundary, relaxed in r²SCAN", "cell_A": [[7.69, 6.0794, 0.0], [-7.69, 6.0794, 0.0], [0.0, 0.0, 27.5599]], "boundary_at_z_A": 13.78, "symbols": "Ir Ir Ir Ir Ir Ir Ir Ir Ir Ir Ir Ir Ir Ir Ir Ir Ir Ir Ir Ir Ir Ir Ir Ir Ir Ir Ir Ir Ir Ir Ir Ir Ir Ir Ir Ir Ir Ir Ir Ir Ir Ir Ir Ir Ir Ir Ir Ir Ir Ir Ir Ir Ir Ir Ir Ir Ir Ir Ir Ir Ir Ir Ir Ir Ir Ir Ir Ir Ir Ir Ir Ir Ir Ir Ir Ir Ir Ir Ir Ir Ir Ir Ir Ir Ir Ir Ir Ir Ir Ir Ir Ir Ir Ir Ir Ir Ir Ir Ir Ir Ir Ir Ir Ir Ir Ir Ir Ir Ir Ir Ir Ir Ir Ir Ir Ir Ir Ir Ir Ir Ir Ir Ir Ir Ir Ir Ir Ir Ir Ir Ir Ir Ir Ir Ir Ir Ir Ir Ir Ir Ir Ir Ir Ir Ir Ir Ir Ir Ir Ir Ir Ir Ir Ir Ir Ir Ir Ir Ir Ir Ir Ir Ir Ir Ir Ir Ir Ir Ir Ir Ir Ir Ir Ir Ir Ir Pd", "lowest_form_A": [[-0.96, 8.61, 0.59], [-2.88, 6.67, 1.09], [-0.96, 10.94, 1.81], [-0.96, 7.9, 25.75], [-2.88, 9.71, 26.47], [-0.96, 11.64, 26.97], [2.88, 2.53, 0.59], [0.96, 0.59, 1.09], [2.88, 4.87, 1.81], [2.88, 1.83, 25.75], [0.96, 3.63, 26.47], [2.88, 5.57, 26.97], [2.88, 8.61, 0.59], [0.96, 6.67, 1.09], [2.88, 10.94, 1.81], [2.88, 7.9, 25.75], [0.96, 9.71, 26.47], [2.88, 11.64, 26.97], [6.73, 8.61, 0.59], [4.81, 6.67, 1.09], [6.73, 10.94, 1.81], [6.73, 7.9, 25.75], [4.81, 9.71, 26.47], [6.73, 11.64, 26.97], [-2.88, 9.1, 2.31], [-0.96, 7.3, 2.9], [-2.88, 11.52, 3.54], [-0.96, 9.71, 4.18], [-2.88, 7.9, 4.74], [-0.95, 12.15, 5.34], [-2.88, 10.32, 5.97], [-0.97, 8.48, 6.58], [-2.88, 6.69, 7.17], [-0.96, 10.93, 7.75], [-2.89, 9.12, 8.42], [-0.97, 7.28, 9.02], [-2.89, 11.52, 9.54], [-0.93, 9.74, 10.14], [-4.24, 10.1, 12.6], [-0.96, 6.05, 11.44], [-0.96, 7.89, 13.84], [-2.89, 6.26, 13.22], [-2.89, 9.65, 14.62], [-0.97, 11.57, 14.87], [-2.89, 7.26, 15.61], [-0.9, 9.15, 16.19], [-2.89, 10.96, 16.81], [-0.96, 6.7, 17.36], [-2.88, 8.52, 18.0], [-0.96, 10.33, 18.59], [-2.89, 6.08, 19.16], [-0.96, 7.89, 19.78], [-2.88, 9.74, 20.41], [-0.96, 11.54, 21.0], [-2.88, 7.29, 21.6], [-0.96, 9.11, 22.22], [-2.88, 10.95, 22.82], [-0.96, 6.68, 23.38], [-2.88, 8.49, 24.03], [-0.96, 10.34, 24.66], [-2.88, 12.14, 25.26], [0.96, 3.02, 2.3], [2.88, 1.22, 2.9], [0.96, 5.45, 3.53], [2.88, 3.63, 4.18], [0.96, 1.82, 4.74], [2.87, 6.07, 5.34], [0.96, 4.25, 5.95], [2.89, 2.4, 6.59], [0.98, 0.61, 7.15], [2.88, 4.85, 7.75], [0.95, 3.03, 8.37], [2.89, 1.2, 9.02], [0.94, 5.45, 9.54], [2.85, 3.66, 10.14], [1.0, 1.77, 10.84], [2.88, -0.03, 11.44], [0.89, 4.2, 11.92], [2.87, 1.82, 13.84], [0.85, 0.39, 13.17], [0.89, 3.59, 14.38], [2.89, 5.49, 14.87], [0.93, 1.23, 15.57], [2.81, 3.07, 16.19], [0.96, 4.86, 16.74], [2.87, 0.62, 17.36], [0.94, 2.43, 18.0], [2.88, 4.26, 18.59], [0.94, -0.0, 19.18], [2.88, 1.82, 19.78], [0.96, 3.66, 20.41], [2.89, 5.46, 21.0], [0.96, 1.22, 21.6], [2.88, 3.04, 22.22], [0.96, 4.86, 22.82], [2.88, 0.6, 23.38], [0.96, 2.41, 24.03], [2.88, 4.26, 24.66], [0.96, 6.06, 25.25], [0.96, 9.1, 2.3], [2.88, 7.3, 2.9], [0.96, 11.53, 3.53], [2.89, 9.71, 4.16], [0.96, 7.9, 4.74], [2.89, 12.15, 5.34], [0.96, 10.33, 5.95], [2.87, 8.5, 6.56], [0.94, 6.69, 7.15], [2.89, 10.93, 7.77], [0.96, 9.1, 8.37], [2.87, 7.29, 8.96], [0.97, 11.53, 9.54], [2.88, 9.7, 10.18], [0.92, 7.85, 10.84], [2.86, 6.14, 11.32], [1.02, 10.28, 11.92], [2.88, 8.48, 12.64], [1.06, 6.47, 13.17], [1.03, 9.67, 14.38], [2.88, 11.53, 14.93], [0.98, 7.3, 15.57], [2.89, 9.11, 16.13], [0.96, 10.94, 16.74], [2.89, 6.69, 17.35], [0.98, 8.51, 18.0], [2.89, 10.33, 18.56], [0.98, 6.08, 19.18], [2.89, 7.9, 19.79], [0.96, 9.74, 20.41], [2.88, 11.53, 20.97], [0.96, 7.3, 21.6], [2.89, 9.11, 22.22], [0.96, 10.94, 22.82], [2.88, 6.68, 23.4], [0.96, 8.49, 24.03], [2.88, 10.34, 24.66], [0.96, 12.14, 25.26], [4.81, 9.1, 2.3], [6.73, 7.3, 2.9], [4.8, 11.53, 3.52], [6.72, 9.71, 4.16], [4.8, 7.9, 4.74], [6.72, 12.15, 5.34], [4.8, 10.33, 5.95], [6.74, 8.5, 6.56], [4.8, 6.71, 7.17], [6.72, 10.93, 7.77], [4.8, 9.12, 8.37], [6.74, 7.28, 8.96], [4.8, 11.57, 9.6], [6.73, 9.7, 10.18], [4.8, 7.82, 10.79], [6.74, 6.14, 11.32], [4.8, 10.22, 11.88], [6.73, 8.48, 12.64], [4.8, 6.44, 13.12], [4.8, 9.64, 14.34], [6.73, 11.53, 14.93], [4.8, 7.29, 15.55], [6.71, 9.11, 16.13], [4.8, 10.91, 16.73], [6.72, 6.69, 17.35], [4.8, 8.5, 17.97], [6.72, 10.33, 18.56], [4.8, 6.08, 19.2], [6.72, 7.9, 19.79], [4.8, 9.74, 20.4], [6.73, 11.53, 20.97], [4.81, 7.31, 21.62], [6.73, 9.11, 22.22], [4.81, 10.94, 22.81], [6.73, 6.68, 23.4], [4.81, 8.49, 24.04], [6.73, 10.34, 24.66], [4.81, 12.14, 25.25], [-1.54, 10.1, 12.6], [-2.89, 8.05, 11.12]], "top_of_the_easiest_route_A": [[-0.96, 8.61, 0.59], [-2.88, 6.67, 1.09], [-0.96, 10.94, 1.81], [-0.96, 7.9, 25.75], [-2.88, 9.71, 26.47], [-0.96, 11.64, 26.97], [2.88, 2.53, 0.59], [0.96, 0.59, 1.09], [2.88, 4.87, 1.81], [2.88, 1.83, 25.75], [0.96, 3.63, 26.47], [2.88, 5.57, 26.97], [2.88, 8.61, 0.59], [0.96, 6.67, 1.09], [2.88, 10.94, 1.81], [2.88, 7.9, 25.75], [0.96, 9.71, 26.47], [2.88, 11.64, 26.97], [6.73, 8.61, 0.59], [4.81, 6.67, 1.09], [6.73, 10.94, 1.81], [6.73, 7.9, 25.75], [4.81, 9.71, 26.47], [6.73, 11.64, 26.97], [-2.88, 9.1, 2.3], [-0.96, 7.3, 2.9], [-2.88, 11.52, 3.53], [-0.96, 9.71, 4.17], [-2.89, 7.9, 4.74], [-0.96, 12.14, 5.34], [-2.88, 10.32, 5.96], [-0.97, 8.48, 6.58], [-2.89, 6.68, 7.14], [-0.97, 10.92, 7.78], [-2.9, 9.1, 8.4], [-0.98, 7.27, 8.99], [-2.9, 11.52, 9.56], [-0.98, 9.7, 10.19], [-2.91, 7.85, 10.87], [-0.98, 6.04, 11.37], [-2.86, 10.26, 11.96], [-0.96, 8.46, 12.62], [-2.8, 6.45, 13.18], [-2.67, 9.58, 14.38], [-0.92, 11.54, 14.95], [-2.9, 7.3, 15.58], [-0.94, 9.13, 16.19], [-2.88, 10.94, 16.73], [-1.03, 6.69, 17.4], [-2.91, 8.54, 17.97], [-0.96, 10.34, 18.58], [-2.92, 6.09, 19.2], [-0.98, 7.9, 19.78], [-2.89, 9.75, 20.4], [-0.97, 11.55, 20.98], [-2.89, 7.31, 21.61], [-0.97, 9.12, 22.22], [-2.89, 10.95, 22.82], [-0.96, 6.68, 23.39], [-2.89, 8.49, 24.04], [-0.96, 10.34, 24.66], [-2.88, 12.14, 25.25], [0.96, 3.02, 2.3], [2.88, 1.22, 2.9], [0.96, 5.44, 3.53], [2.88, 3.63, 4.18], [0.96, 1.82, 4.74], [2.88, 6.06, 5.36], [0.96, 4.24, 5.96], [2.88, 2.4, 6.58], [0.96, 0.6, 7.14], [2.88, 4.84, 7.77], [0.97, 3.02, 8.4], [2.88, 1.2, 9.02], [0.97, 5.45, 9.56], [2.88, 3.64, 10.24], [0.98, 1.77, 10.87], [2.88, -0.0, 11.45], [0.92, 4.19, 11.96], [2.88, 2.07, 13.42], [0.87, 0.37, 13.18], [0.74, 3.5, 14.38], [2.88, 7.38, 14.46], [0.96, 1.22, 15.58], [2.88, 3.11, 16.04], [0.95, 4.87, 16.73], [2.88, 0.63, 17.35], [0.98, 2.46, 17.97], [2.88, 4.27, 18.52], [0.99, 0.01, 19.2], [2.88, 1.83, 19.78], [0.96, 3.67, 20.4], [2.88, 5.46, 20.97], [0.96, 1.23, 21.61], [2.88, 3.04, 22.21], [0.96, 4.87, 22.82], [2.88, 0.6, 23.4], [0.96, 2.42, 24.04], [2.88, 4.26, 24.65], [0.96, 6.06, 25.25], [0.96, 9.09, 2.31], [2.88, 7.29, 2.91], [0.96, 11.53, 3.52], [2.88, 9.71, 4.17], [0.96, 7.89, 4.74], [2.88, 12.15, 5.32], [0.96, 10.32, 5.95], [2.88, 8.48, 6.56], [0.94, 6.68, 7.16], [2.88, 10.94, 7.72], [0.96, 9.1, 8.37], [2.88, 7.26, 8.98], [0.98, 11.54, 9.54], [2.88, 9.74, 10.12], [0.97, 7.86, 10.81], [2.88, 6.06, 11.4], [0.93, 10.29, 11.9], [2.87, 8.7, 12.49], [0.76, 6.5, 13.2], [0.94, 9.66, 14.38], [2.88, 11.59, 14.88], [0.73, 7.27, 15.62], [2.88, 9.23, 16.2], [0.99, 10.94, 16.76], [2.88, 6.7, 17.32], [0.98, 8.52, 18.01], [2.88, 10.35, 18.61], [0.97, 6.1, 19.15], [2.88, 7.9, 19.8], [0.94, 9.75, 20.41], [2.88, 11.55, 21.02], [0.95, 7.31, 21.6], [2.88, 9.11, 22.21], [0.96, 10.95, 22.83], [2.88, 6.68, 23.38], [0.96, 8.49, 24.03], [2.88, 10.34, 24.65], [0.96, 12.14, 25.26], [4.81, 9.09, 2.31], [6.73, 7.3, 2.9], [4.8, 11.53, 3.52], [6.73, 9.71, 4.17], [4.81, 7.89, 4.74], [6.72, 12.14, 5.34], [4.81, 10.32, 5.95], [6.73, 8.48, 6.58], [4.82, 6.68, 7.16], [6.73, 10.92, 7.78], [4.8, 9.1, 8.37], [6.74, 7.27, 8.99], [4.78, 11.54, 9.54], [6.74, 9.7, 10.19], [4.79, 7.86, 10.81], [6.73, 6.04, 11.36], [4.82, 10.29, 11.9], [6.72, 8.46, 12.62], [5.0, 6.49, 13.2], [4.83, 9.66, 14.38], [6.68, 11.54, 14.95], [5.03, 7.27, 15.62], [6.7, 9.14, 16.19], [4.77, 10.94, 16.75], [6.79, 6.69, 17.4], [4.79, 8.52, 18.01], [6.73, 10.34, 18.58], [4.79, 6.1, 19.15], [6.74, 7.9, 19.78], [4.82, 9.75, 20.41], [6.74, 11.55, 20.98], [4.81, 7.3, 21.6], [6.74, 9.12, 22.22], [4.81, 10.95, 22.82], [6.73, 6.68, 23.39], [4.81, 8.49, 24.03], [6.73, 10.34, 24.66], [4.81, 12.14, 25.26], [2.88, 4.83, 13.82]]}, "notes_on_the_results": {"doubts": ["For Pd as an interstitial, or on a site beside an interstitial Ir atom, at the boundary: its highest hop along [1-30] moves 4 atoms at once, by 7.5 Å in all, in a cell only 9.8 Å wide, so its barrier may depend on that width."]}, "run_times": ["search for forms and paths on the learned potential PET-MAD, 24 runs (107 to 177 atoms): 2 to 2,451 s each on 8 vCPUs (AMD EPYC, AMD EPYC 9755, Intel Xeon).", "search for forms and paths on the learned potential PET-MAD, 3 runs (175 to 177 atoms): 55 to 8,855 s each on 16 vCPUs (AMD EPYC, AMD EPYC 9755, Intel Xeon).", "force constants on the learned potential PET-MAD, from which DFT's optimiser starts, 24 runs (175 to 177 atoms): 49 to 315 s each on 8 vCPUs (AMD EPYC, AMD EPYC 9755, Intel Xeon).", "r²SCAN relaxations of forms, paths and saddles in the DFT code, 29 runs (175 to 177 atoms): 23 to 214 s each on one H100.", "r²SCAN single point, with a search for lower electronic states, in the DFT code, 31 runs (107 to 177 atoms): 42 to 88 s each on one H100.", "PBEsol stresses of the perfect crystal, for its lattice, in the DFT code (1 atoms): 5 s on 16 vCPUs (AMD EPYC).", "PBEsol single point, with a search for lower electronic states, in the DFT code, 11 runs (175 to 177 atoms): 27 to 43 s each on one H100.", "RPBE stresses of the perfect crystal, for its lattice, in the DFT code (1 atoms): 5 s on 16 vCPUs (AMD EPYC).", "RPBE single point, with a search for lower electronic states, in the DFT code, 11 runs (175 to 177 atoms): 28 to 38 s each on one H100.", "r²SCAN single point, with a search for lower electronic states, in the DFT code, 2 runs (108 to 176 atoms): 49 to 62 s each on one H200.", "r²SCAN relaxations of forms, paths and saddles in the DFT code, 5 runs (107 to 108 atoms): 485 to 994 s each on 8 vCPUs (AMD EPYC 9755).", "PBEsol single point, with a search for lower electronic states, in the DFT code, 5 runs (107 to 108 atoms): 180 to 297 s each on 8 vCPUs (AMD EPYC, AMD EPYC 9755).", "RPBE single point, with a search for lower electronic states, in the DFT code, 5 runs (107 to 108 atoms): 248 to 335 s each on 8 vCPUs (AMD EPYC, AMD EPYC 9755)."]}